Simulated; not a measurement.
{"formula": "AgRuO4F", "space_group": "C2/m", "property": "band gap", "method": {"name": "HSE06, without phonons or spin–orbit coupling, but for the values that name the coupling", "program": "dft", "known_error": "In our one test on a compound with trivalent Cu, Ag or Au, the mixed-valent AgO, HSE06's gap was a few tenths of an eV narrower than the measured one, though it often overstates other metals' gaps between d levels."}, "notes": ["In our tests on eight semiconductors of Ru or Ir, HSE06's gaps were 0.3 eV wider than measured on average, and r²SCAN's were the nearer in six.", "HSE06's band edges were sought on its k-mesh, at points where the ground state's bands lie at or near their edges, and where its own levels pointed to a narrower gap. So a place that symmetry doesn't fix is usually taken from those bands, and is only rough.", "The change that spin–orbit coupling makes to the gap is from HSE06 made self-consistent with it.", "Coordinates of k are in the reciprocal axes of the conventional cell."], "structure": {"cell": {"a": 9.02, "b": 7.523, "c": 7.861, "beta": 117.78}, "sites": [["Ag", "4i", 0.2004, 0, 0.1666], ["Ru", "4i", 0.3632, 0, 0.7157], ["O", "4i", 0.3469, 0, 0.4899], ["O", "4i", 0.4252, 0, 0.1251], ["O", "8j", 0.2274, 0.3124, 0.2575], ["F", "4i", 0.0473, 0, 0.8528]], "relaxed_in": "r²SCAN", "starting_structure": "a calculated one from the Alexandria database"}, "values": {"band_gap_eV": 0.54, "gap_type": "indirect", "valence_top_at": "near k = (0.53, 0, 0.01)", "conduction_bottom_at": "zone-boundary point k = (1, 0, −0.5)", "least_direct_gap_eV": 0.59, "least_direct_gap_at": "zone-boundary point k = (1, 0, −0.5)", "band_gap_with_spin_orbit_eV": 0.53, "least_direct_gap_with_spin_orbit_eV": 0.57}, "ground_state": {"method": "r²SCAN", "program": "dft", "energy_above_hull_meV_per_atom": 90, "band_gap_eV": 0.14, "magnetic_order": "none"}, "notes_on_the_results": {"notes": ["In hindsight, the test on AgO probably shows no error of HSE06's."]}, "run_times": {"this_property": ["HSE06 single point with band energies, 5 runs (14 atoms): from 20 s (32 k-points, bands at 6 k-points) to 34 s (64 k-points, bands at 14 k-points) on 16 vCPUs (AMD EPYC), summing to 2.2 min.", "HSE06 single point, 2 runs (14 atoms): 16 s (32 k-points) and 22 s (64 k-points) on 16 vCPUs (AMD EPYC).", "r²SCAN+SOC single point with band energies (14 atoms, 60 k-points, with a search for the band edges over many further k-points): 12 s on 16 vCPUs (AMD EPYC).", "HSE06+SOC single point with band energies, 2 runs (14 atoms, 32 k-points): 2.5 min (bands at 2 k-points) and 2.8 min (bands at 5 k-points) on 16 vCPUs (AMD EPYC).", "Together these used 2.2 vCPU-hours."]}}